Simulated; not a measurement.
{"formula": "CdP3", "space_group": "Pmmn", "property": "electric field gradients and quadrupole couplings", "method": {"name": "r²SCAN", "program": "dft", "known_error": "In our tests on 74 crystals, 83 quadrupole couplings of various elements lay typically 10% from the measured ones, and within 25% four times in five, though small ones can be far off."}, "notes": ["The gradients are for atoms at rest. Vzz is the tensor's principal value of largest size. A site's number counts its element's sites in the structure's order."], "caution": "Some of these results are doubtful; see the notes after them.", "structure": {"origin_choice": 2, "cell": {"a": 4.297, "b": 7.48, "c": 5.281}, "sites": [["Cd", "2a", 0.25, 0.25, 0.0746], ["P", "2b", 0.25, 0.75, 0.191], ["P", "4e", 0.25, 0.5017, 0.4123]], "relaxed_in": "r²SCAN", "starting_structure": "a calculated one from the Alexandria database"}, "values": {"sites": {"Cd": {"Vzz_1e21_V_per_m2": 3.37, "asymmetry": 0.38, "Vzz_axis": "along b"}, "P1": {"Vzz_1e21_V_per_m2": -8.27, "asymmetry": 0.85}, "P2": {"Vzz_1e21_V_per_m2": -9.42, "asymmetry": 0.61}}}, "ground_state": {"method": "r²SCAN", "program": "dft", "energy_above_hull_meV_per_atom": 80, "magnetic_order": "none"}, "notes_on_the_results": {"notes": ["At P1 and P2, a coarser mesh of k-points may change the gradient by up to a quarter, or by 0.04 × 10²¹ V/m² where it is small.", "Where the asymmetry is near 1, Vzz's sign and axis say little."]}, "run_times": {"this_property": ["r²SCAN single point with electric field gradients, 2 runs (8 atoms): 11 s (1,080 k-points) and 20 s (2,288 k-points) on 16 vCPUs (Intel Xeon)."]}}